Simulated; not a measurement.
{"formula": "InAlP2", "space_group": "I-42d", "property": "point defect", "of": {"defect": "Sn on In's site"}, "method": {"name": "HSE06 supercell at one k-point, with the atoms held where r²SCAN left them after a search in PBEsol, and corrected for its size", "program": "VASP 6.6.1, with our DFT code for the band gap and the permittivities, and pydefect 0.10.1 for the correction", "known_error": "Twenty donors' levels were 0.13 eV from measured ones on average, but the eight deeper than 0.1 eV were 0.3 off and the worst 1.2."}, "notes": ["Charges from +1 to −1 were calculated, in a supercell of 48 atoms whose images lie 10.6 Å apart. There, at one mean-value k-point, away from Γ, VASP relaxed eight defect structures with PBEsol, and then, with r²SCAN, the best at each charge that the defect held. A relaxation stops, often at its first step in the second functional, once it is predicted to gain under 4 meV more in the first or 8 meV in the second, and that gain is counted. One that runs out of steps may have up to 50 meV left. The size correction (after Kumagai and Oba) uses a static permittivity of 10.9 to 11.1 by axis.", "Only the nearest neighbours are listed, so longer bonds may be left out.", "The remaining notes are on the crystal's structure and ground state.", "The gap in r²SCAN is typically 20 to 30% too narrow, by our tests."], "caution": "Some of these results are doubtful; see the notes after them.", "structure": {"cell": {"a": 5.691, "c": 11.327}, "sites": [["In", "4a", 0, 0, 0], ["Al", "4b", 0, 0, 0.5], ["P", "8d", 0.2773, 0.25, 0.125]], "relaxed_in": "r²SCAN", "starting_structure": "a calculated one from the Alexandria database"}, "values": {"host_band_gap_eV": 2.36, "stable_charges": null, "transition_levels": [{"charges": "+1/0", "above_valence_band_eV": null, "below_conduction_band_eV": null}, {"charges": "0/-1", "above_valence_band_eV": null, "below_conduction_band_eV": null}]}, "ground_state": {"method": "r²SCAN", "program": "our DFT code", "energy_above_hull_meV_per_atom": 0, "magnetic_order": "none"}, "notes_on_the_results": {"notes": ["VASP then ran HSE06 on four of the defect's structures and on the perfect cell, with the atoms held. Those are the states that were stable in r²SCAN or might become so, and the hybrid hasn't tested any other charge. The valence-band top is the perfect cell's highest level, moved by r²SCAN's step from its k-point to the true top, and the gap of 2.4 eV is HSE06's by our DFT code.", "As the Fermi level rises through the gap, the defect's charge seems to go from +1 to 0, then −1. (+1/0) isn't settled: at a charge of 0, the study in r²SCAN, with self-interaction taken out, traps its electron, and the hybrid binds it less than that study does, and by under 0.6 eV if at all, on a structure from that study. Whatever that state's energy, the charges +1 and −1 cross 2.23 eV above the valence-band top and 0.13 eV below the conduction-band bottom, so the donor level is at least that deep. (0/−1) isn't settled: at a charge of 0, the study in r²SCAN, with self-interaction taken out, traps its electron, and the hybrid binds it less than that study does, and by under 0.6 eV if at all, on a structure from that study. The charge of −1 may not be stable at all, since the state at a charge of 0 may lie lower.", "Counting from the valence-band top, the study from r²SCAN's energies, in the same gap, has (+1/0) at 1.85 eV. That study's energy at a charge of 0 isn't plain r²SCAN's, whose self-interaction tends to spread a carrier. The trapped electron's energy is taken from its orbital, as calculated in the same structure without that carrier. Not all of that study's levels are settled.", "At a charge of +1, it has 4 P at 2.53 Å, where In had 4 P at 2.55 Å. At a charge of −1, it has 4 P at 2.67 to 2.74 Å, where In had 4 P at 2.55 Å, and lies 0.4 Å off the site.", "With self-interaction taken out, the study in r²SCAN traps an electron 0.51 eV from the conduction-band bottom, at a charge of 0. Methods can differ by half an eV or more on such a carrier, even on one structure.", "These further numbers aren't settled. A state at a charge of 0 isn't counted, since a carrier is bound less than in r²SCAN with its self-interaction taken out. If it is counted, then by HSE06's own states, at +1, 0 and −1, (+1/0) lies 0.24 eV below the conduction-band bottom, and (0/−1) lies 0.01 eV below the conduction-band bottom.", "No starting structure put a second electron into the first one's distortion, so a state with two may lie lower than any here, which would deepen its level or add one."]}, "run_times": {"this_property": ["Our DFT code, r²SCAN single point (8 atoms, 75 k-points): 5 s on 4 vCPUs (AMD EPYC).", "Our DFT code, HSE06 single point with band energies (8 atoms, 75 k-points, bands at 3 k-points): 38 s on 16 vCPUs (AMD EPYC).", "Our DFT code, r²SCAN single point with band energies (8 atoms, 5×5×5 k-mesh, bands at 4 k-points): 6 s on 4 vCPUs (AMD EPYC).", "Our DFT code, r²SCAN DFPT Γ-point phonons, permittivity and Born charges with their ground state (8 atoms, 75 k-points, 7×7×7 k-mesh for the density and further k-points of its own for the field's response): 26 s on 16 vCPUs (AMD EPYC).", "pydefect, finite-size charge corrections, 13 runs: 2 to 3 s each on 4 vCPUs, summing to 27 s.", "Its runs, timed or not, include those on the perfect crystal, and the semilocal search for the defect's structures."]}}